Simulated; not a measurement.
{"formula": "CuMoO4", "space_group": "P2/c", "property": "orbital make-up of the electronic states", "method": {"name": "r²SCAN+U (U = 3 eV on Cu and 2.7 eV on Mo), with Löwdin's projections of the states", "program": "our DFT code", "known_error": "In our tests on eleven compounds of Cr to Ni, VASP's U, which acts on other orbitals than our DFT code's, gave the d states 1 to 9 points more of the valence edge, in one made the lowest empty state another band's, and moved the d states' centre up by up to 0.4 eV and the anion's p down by up to 0.6 in the five where those were compared, while another choice of orbitals often changes a share by 10 to 60% of itself."}, "notes": ["Our DFT code projects the states on free atoms' orbitals, made orthogonal by Löwdin's method, and our own script averages over energy, so counts and shares are approximate.", "A shell's centre is the mean energy of the middle 80% of its filled states, over all its element's atoms, and its marks are the means around their 10% and 90% points. Its count includes its share of the bonds, so a formally empty shell has one too.", "What a shell has below the lowest energy that is counted, as in the 2s bands of N, O and F, is left out, so its count can be short.", "Energies are from the valence-band top, and states are counted down to −12 eV. A shell may have gaps between its marks, so its centre is a mean and needn't be a level. Weight in a distant band can pull a mark far out, and the centre too.", "The U lowers the filled states of the shell that it acts on and raises the empty ones, so these figures depend on its size.", "The shares of the highest filled and the lowest empty state are means over any states that are degenerate with them. Those within 0.3 eV can differ, since a flatter band nearby can outweigh that state.", "The rest of the states lies in shells that aren't named, such as most elements' outer s, or in no orbital, as between the atoms. Most metals' empty p shells aren't projected on, so their neighbours' counts and shares take in part of that weight.", "The remaining notes are on the crystal's structure and ground state.", "In our tests on ten oxides and oxychlorides of divalent Cu, the gap in r²SCAN with a U missed measured ones by 0.4 eV on average, and was from 1.0 too narrow to 0.4 too wide.", "r²SCAN+U can choose the wrong magnetic order, or give one to a crystal that really has none."], "caution": "The crystal's structure or ground state is in some doubt; see the notes after the results.", "structure": {"cell": {"a": 4.651, "b": 5.832, "c": 4.818, "beta": 92.09}, "sites": [["Cu", "2e", 0, 0.1748, 0.25], ["Mo", "2f", 0.5, 0.6829, 0.25], ["O", "4g", 0.2408, 0.1335, 0.5783], ["O", "4g", 0.2836, 0.3947, 0.0566]], "relaxed_in": "r²SCAN+U (U = 3 eV on Cu and 2.7 eV on Mo)", "starting_structure": "a calculated one from the Open Quantum Materials Database"}, "values": {"filled_shells": {"Cu 3d": {"electrons_per_atom": 9.1, "centre_eV": -3.49, "lower_mark_eV": -5.7, "upper_mark_eV": -1.3}, "Mo 4d": {"electrons_per_atom": 3.3, "centre_eV": -4.41, "lower_mark_eV": -6.1, "upper_mark_eV": -2.0}, "O 2p": {"electrons_per_atom": 4.9, "centre_eV": -2.9, "lower_mark_eV": -5.7, "upper_mark_eV": -0.7}}, "shares_within_0.3_eV_of_the_valence_band_top_percent": {"O 2p": 71, "Cu 3d": 24, "Mo 4d": 3, "the rest": 3}, "shares_within_0.3_eV_of_the_conduction_band_bottom_percent": {"Cu 3d": 56, "O 2p": 21, "Mo 4d": 18, "the rest": 5}, "shares_of_the_highest_filled_state_percent": {"O 2p": 78, "Cu 3d": 17, "Mo 4d": 2, "the rest": 2}, "shares_of_the_lowest_empty_state_percent": {"Cu 3d": 52, "Mo 4d": 26, "O 2p": 18, "the rest": 4}}, "ground_state": {"method": "r²SCAN+U", "program": "our DFT code", "energy_above_hull_meV_per_atom": 17, "magnetic_order": "antiferromagnetic"}, "notes_on_the_results": {"notes": ["The remaining notes are on the crystal's structure and ground state.", "The crystal lies 17 meV per atom above another structure of this formula, a measured one (COD 1535336) in space group P-1.", "The electrons with a U may settle in several states, and this is the lowest that a search found in this cell."]}, "run_times": {"this_property": ["Our DFT code, r²SCAN+U single point with density of states (24 atoms, 75 k-points, 720-point k-mesh for the density of states, spin-polarised): 72 s on 16 vCPUs (AMD EPYC)."]}}